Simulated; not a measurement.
{"formula": "Ca2TiPd3As4", "space_group": "P-4m2", "property": "relaxed structure and formation energy", "method": {"name": "r²SCAN", "program": "dft", "known_error": "On compounds other than oxides and halides in our tests, it missed measured formation enthalpies by 0.06 eV per atom and volumes by 1.6% on average. Its competing phases and elements may have used any of our builds. Put on one zero, their energies agreed within 0.13 meV per atom in nine of ten, but about one magnetic run in fifty ended in another state."}, "notes": ["A learned potential took the relaxation's first steps, and DFT finished it. No distortion of lower symmetry was looked for, except any that an order of spins or orbitals brings, so the crystal may be unstable against one.", "The hull is built from a list of measured and predicted phases of these elements, in the same method. Most of those were relaxed by a learned potential and then loosely by DFT, which in a few left the potential's cell as it was.", "In our tests the cohesive energies of 22 transition metals missed by 0.4 eV per atom on average, and a compound carries its elements' errors in proportion.", "The states at the Fermi level are averaged over about 0.1 eV.", "A label such as Pd1 counts that element's sites, in the structure's order.", "Our list of phases has no other structure of this formula, so none was compared."], "caution": "Some of these results are doubtful; see the notes after them.", "values": {"formation_energy_eV_per_atom": -0.876, "energy_above_hull_meV_per_atom": 70, "cohesive_energy_eV_per_atom": 4.14, "band_gap_eV": 0.0, "states_at_fermi_level_per_eV_per_atom": 0.35, "unenhanced_sommerfeld_coefficient_mJ_per_K2_per_mol_of_atoms": 0.83, "density_g_per_cm3": 6.43, "volume_Å3_per_atom": 19.29, "magnetic_order": "ferromagnetic", "kind_of_order_is_decided_in_this_method": false, "net_moment_μB_per_formula_unit": 0.21, "dimensions_of_bonding": 3, "is_polar": false, "nearest_neighbours_Å": {"Pd–As": 2.48, "Ti–As": 2.57, "Ca–Pd": 3.18}, "neighbours": {"Ca": "6 Pd (4 at 3.18 and 2 at 3.55 Å), 8 As (4 at 3.30 and 4 at 3.31 Å) and 2 Ti at 3.55 Å", "Ti": "4 As at 2.57 Å, 4 Pd at 2.99 Å and 4 Ca at 3.55 Å [TiAs₄ tetrahedron]", "Pd1": "4 As at 2.57 Å, 4 Ti at 2.99 Å and 4 Ca at 3.55 Å [PdAs₄ tetrahedron]", "Pd2": "5 As (1 at 2.48 and 4 at 2.57 Å) and 4 Ca at 3.18 Å", "As1 and As2": "4 Pd at 2.57 Å, 4 As at 2.99 Å and 4 Ca at 3.31 Å", "As3": "3 Pd (1 at 2.48 and 2 at 2.57 Å), 2 Ti at 2.57 Å and 4 Ca at 3.30 Å"}, "lowest_mixture_of_other_formulas": [{"formula": "Ca2Pd3As3", "space_group": "Immm", "share_of_atoms": 0.8, "formation_energy_eV_per_atom": -0.917, "structure_is_by_analogy": true}, {"formula": "TiAs", "space_group": "P6_3/mmc", "share_of_atoms": 0.2, "formation_energy_eV_per_atom": -1.06, "structure_is_from": "the Materials Project"}], "energy_above_that_mixture_meV_per_atom": 70}, "structure": {"cell": {"a": 4.225, "c": 10.805}, "sites": [["Ca", "2g", 0, 0.5, 0.2639], ["Ti", "1a", 0, 0, 0], ["Pd", "1b", 0.5, 0.5, 0], ["Pd", "2g", 0, 0.5, 0.635], ["As", "1c", 0.5, 0.5, 0.5], ["As", "1d", 0, 0, 0.5], ["As", "2g", 0, 0.5, 0.8649]], "relaxed_in": "r²SCAN", "before_relaxation": {"source": "a calculated one from the Alexandria database", "space_group": "P-4m2", "cell": {"a": 4.218, "c": 11.025}, "sites": [["Ca", "2g", 0, 0.5, 0.2593], ["Ti", "1a", 0, 0, 0], ["Pd", "1b", 0.5, 0.5, 0], ["Pd", "2g", 0, 0.5, 0.6386], ["As", "1c", 0.5, 0.5, 0.5], ["As", "1d", 0, 0, 0.5], ["As", "2g", 0, 0.5, 0.8651]]}}, "notes_on_the_results": {"notes": ["Another state ties with parallel spins, which are shown by convention.", "Through its 8 As, Ca shares faces with 4 Ca and 5 Pd, edges with 4 Ca, 2 Ti and 2 Pd, and corners with 4 Ca, 4 Ti and 8 Pd. Through its 4 As, Ti shares edges with 4 Ca and 4 Pd, and corners with 8 Ca, 4 Ti (Ti–As–Ti 111°) and 4 Pd. Through its 4 As, Pd1 shares edges with 4 Ca and 4 Ti, and corners with 8 Ca and 8 Pd (Pd–As–Pd 111 to 125°). Through its 5 As, Pd2 shares faces with 5 Ca, edges with 4 Pd, and corners with 4 Ca, 2 Ti and 6 Pd (Pd–As–Pd 111 to 125°).", "The formation energy is relative to fcc Ca, ω-Ti (lower in r²SCAN than its usual form), fcc Pd (ferromagnetic in r²SCAN, unlike the real metal; the moments lower that metal by about 10 meV per Pd atom) and black As (not its usual form).", "The magnetic order is undecided, since the lowest states are too close to rank with confidence. DFT often gives a metal weak moments that the real one lacks, so this one's may not be real."]}, "run_times": {"relaxation_and_ground_state": ["The learned potential PET-MAD, first guess at the structure, which DFT may not use (10 atoms): 11 s on 4 vCPUs (AMD EPYC).", "r²SCAN single point, 4 runs (10 atoms): from 16 s (256 k-points, light settings) to 60 s (432 k-points, spin-polarised) on 4 vCPUs (AMD EPYC), summing to 2.1 min.", "r²SCAN single point, 7 runs (spin-polarised): from 21 s (20 atoms, 128 k-points, light settings) to 51 s (20 atoms, 288 k-points) on 16 vCPUs (AMD EPYC), summing to 3.6 min.", "r²SCAN relaxation (10 atoms, 196 k-points, spin-polarised, 5 steps): 21 s on 16 vCPUs (AMD EPYC).", "r²SCAN single point with band energies (10 atoms, 576 k-points, bands at 115 k-points, spin-polarised): 42 s on 16 vCPUs (AMD EPYC).", "Together these used 84 vCPU-minutes."]}}